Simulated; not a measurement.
{"formula": "MgPtIn", "space_group": "P-62m", "property": "electric field gradients and quadrupole couplings", "method": {"name": "r²SCAN", "program": "dft", "known_error": "These runs use's own PAW data, which differ from the ground state's."}, "notes": ["The gradients are for atoms at rest. Vzz is the tensor's principal value of largest size. A coupling is the size of eQVzz/h, for the isotope's tabulated quadrupole moment Q (Stone, IAEA, INDC(NDS)-0833, 2021). A site's number counts its element's sites in the structure's order.", "Spin–orbit coupling is left out, which can move the gradients at and beside Pt and In. In our tests it moved some heavy elements' by next to nothing, and Bi's in Bi₂Se₃ by over half."], "caution": "Some of these results are doubtful; see the notes after them.", "structure": {"cell": {"a": 7.254, "c": 3.699}, "sites": [["Mg", "3f", 0.2631, 0, 0], ["Pt", "1b", 0, 0, 0.5], ["Pt", "2c", "1/3", "2/3", 0], ["In", "3g", 0.6101, 0, 0.5]], "relaxed_in": "r²SCAN", "starting_structure": "a calculated one from the Alexandria database"}, "values": {"sites": {"Mg": {"Vzz_1e21_V_per_m2": -1.34, "asymmetry": 0.13, "isotope": "25Mg", "quadrupole_coupling_size_MHz": 6.45, "highest_NQR_line_MHz": 1.93}, "Pt1": {"Vzz_1e21_V_per_m2": 16.9, "asymmetry": 0.0, "Vzz_axis": "along c"}, "Pt2": {"Vzz_1e21_V_per_m2": 7.51, "asymmetry": 0.0, "Vzz_axis": "along c"}, "In": {"Vzz_1e21_V_per_m2": -2.8, "asymmetry": 0.45, "isotope": "115In", "quadrupole_coupling_size_MHz": 52.2, "highest_NQR_line_MHz": 8.56}}}, "ground_state": {"method": "r²SCAN", "program": "dft", "energy_above_hull_meV_per_atom": 51, "magnetic_order": "none"}, "notes_on_the_results": {"notes": ["At Pt2, a coarser mesh of k-points changes the gradient by 6%.", "By Löwdin's projections in the DFT code, Pt1's d orbitals hold 9.39 electrons, and dxy + dx²−y² − (dxz + dyz)/2 − dz² is −0.06, with z along the axis of Vzz; Pt2's d orbitals hold 9.24 electrons, and dxy + dx²−y² − (dxz + dyz)/2 − dz² is +0.06, with z along the axis of Vzz. These counts move charge from anions to cations, so they compare only between sites with like neighbours, and to about 0.03 electron. A positive imbalance makes Vzz more positive, but uneven p orbitals, which aren't counted, often outweigh it.", "The gradient at Pt1 and Pt2 is what is left of large parts that cancel.", "At Mg and In, a coarser mesh of k-points may change the gradient by up to a quarter, or by 0.04 × 10²¹ V/m² where it is small.", "We haven't compared a gradient at Pt1 and Pt2 with measurement, so the known error doesn't cover it.", "The remaining notes are on the crystal's structure and ground state.", "Another structure of this formula, one from Alexandria in space group F-43m, lies 38 meV per atom below the crystal."]}, "run_times": {"this_property": ["r²SCAN single point with electric field gradients (9 atoms, 3,168 k-points): 2.0 min on 4 vCPUs (Intel Xeon).", "r²SCAN single point with electric field gradients on a coarser k-mesh as a check (9 atoms, 1,377 k-points): 44 s on 4 vCPUs (Intel Xeon).", "r²SCAN single point (9 atoms, 637 k-points): 38 s on 4 vCPUs (Intel Xeon).", "Together these used 14 vCPU-minutes."]}}